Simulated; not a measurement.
{"formula": "CoAl4B2O10", "space_group": "P2_1/c", "property": "band gap", "method": {"name": "HSE06, without phonons or spin–orbit coupling", "program": "dft", "known_error": "In our tests on 44 magnetic insulators of 3d metals, HSE06 missed the measured gap, mostly an edge of absorption, by 0.7 eV on average, and was usually too wide."}, "notes": ["The least direct gap is taken within one spin.", "Excitations within a partly filled d shell can absorb light far below this gap.", "Coordinates of k are in the reciprocal axes of the conventional cell.", "The remaining notes are on the crystal's structure and ground state.", "The measured crystal that matches it was made under high pressure, and may be only metastable at normal pressure.", "r²SCAN+U can choose the wrong magnetic order, or give one to a crystal that really has none."], "caution": "The crystal's structure or ground state is in some doubt; see the notes after the results.", "structure": {"cell": {"a": 7.196, "b": 4.361, "c": 9.524, "beta": 108.32}, "sites": [["Co", "2a", 0, 0, 0], ["Al", "4e", 0.2036, 0.0206, 0.3319], ["Al", "4e", 0.425, 0.0048, 0.1087], ["B", "4e", 0.2093, 0.5706, 0.1492], ["O", "4e", 0.0412, 0.7078, 0.1852], ["O", "4e", 0.2127, 0.6985, 0.0046], ["O", "4e", 0.2192, 0.241, 0.156], ["O", "4e", 0.3799, 0.7424, 0.2575], ["O", "4e", 0.3869, 0.215, 0.9386]], "relaxed_in": "r²SCAN+U (U = 2.3 eV on Co)", "starting_structure": "a measured one from the Crystallography Open Database"}, "values": {"band_gap_eV": 4.83, "gap_type": "between opposite spins", "valence_top_at": "zone-boundary point k = (0.5, 0.5, −0.5)", "conduction_bottom_at": "zone-boundary point k = (0.5, 0, 0)", "least_direct_gap_eV": 4.89, "least_direct_gap_at": "zone-boundary point k = (0.5, 0, 0)", "sizes_of_the_largest_moments_within_atomic_spheres_μB": {"Co": 2.58}}, "ground_state": {"method": "r²SCAN+U", "program": "dft", "energy_above_hull_meV_per_atom": 14, "band_gap_eV": 3.52, "magnetic_order": "ferromagnetic", "kind_of_order_is_decided_in_this_method": false}, "notes_on_the_results": {"notes": ["The valence top is in the majority spin, and the conduction bottom in the other.", "The remaining notes are on the crystal's structure and ground state.", "The magnetic order is undecided, since the lowest states are too close to rank with confidence.", "The gap depends on the order: in r²SCAN+U and on the same k-points, another state, with opposed spins and no net moment, has a gap that is 0.09 eV wider."]}, "run_times": {"this_property": ["HSE06 single point with band energies (34 atoms, 18 k-points, bands at 4 k-points, spin-polarised): 52 s on 16 vCPUs (AMD EPYC)."]}}